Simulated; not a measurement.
{"title": "Selective deposition: binding and first reactions of SiMe₃Cl [chlorotrimethylsilane] on methylated amorphous SiO₂ (a model of SiOCH), with 2.8 Si–CH₃ and 1.4 OH per nm²", "notation": "A star marks what is bound to the surface. Me is methyl.", "series": [{"series": "Selective deposition: SiMe₃Cl [chlorotrimethylsilane] on each surface", "what_changes": "the surface"}, {"series": "Selective deposition: each inhibitor on methylated amorphous SiO₂ (a model of SiOCH), with 2.8 Si–CH₃ and 1.4 OH per nm²", "what_changes": "the inhibitor"}], "method": {"slab": "The slab was cut from a glass that the learned potential PET-MAD-S 1.6 quenched from the melt, and that r²SCAN+rVV10 relaxed to zero stress. Its lower part is held, and the cut bonds there are capped with H or OH. That potential chose which silanols to condense, and CH₃ then took the place of four of the six OH that were left. One OH lies in the open, and the other is sheltered, on a Si that also bears a CH₃. r²SCAN+rVV10 relaxed that, and found none of a learned potential's annealed forms lower. For this record DFT relaxed all but the 34 held atoms of the slab's 109 (Si₂₉C₄H₂₀O₅₆), in a periodic cell of 12.05 by 12.04 Å at 91° (1.45 nm²) that is 30 Å high.", "dft": "Plane-wave PAW DFT, with a cutoff of 540 eV (around which the plane waves fade out), the Γ point alone, Gaussian smearing of 0.01 eV and a dipole correction. Each gas is one molecule in a box, at the same cutoff. Structures were converged on r²SCAN+rVV10's own forces, to 0.03 eV/Å unless a doubt says otherwise, by our optimiser, in which a learned potential only chooses the next point. Each energy is then a single point with a search for lower electronic states, magnetic ones included. The values in HSE06-D3(BJ), optB88-vdW, rev-vdW-DF2 and ωB97M-V are such single points on r²SCAN+rVV10's structures, and not those methods' own minima or saddles.", "search_for_poses": "Poses of the whole molecule were proposed by the learned potential PET-MAD-S 1.6.0 and another learned potential, from 240 starts and by brief heating. DFT relaxed 7 of the lowest. The bound state is the lowest that stayed whole, of those and of the reactions' own starts, and a lower one may exist.", "search_for_reactions": "The sorts of reaction were chosen by rule, from the molecule's groups and the face's sites. Each was searched with the potential PET-MAD (PET-MAD-S 1.6, learned from r²SCAN without spin), with D3(BJ) added, from many docked starts at a few sites of each kind and from the lowest poses, by climbing from half-made bonds and by driving them. A second search with a learned potential proposed further paths. DFT followed the likeliest paths of the likeliest sorts, going by their tops and by how firmly their products are held. A product is its own path's, and a lower one may lie at another site. A saddle has a negative curvature in DFT, and was followed down on both sides. No barrier was searched for between the gas, the bound state and a path's own start. A lower path, or another reaction altogether, may exist.", "warnings": "The optimiser's points go through the program's interface for dynamics, which can warn of a trajectory's energy whenever the search jumps to an unrelated structure. A real change of electronic state at a given structure shows against its single point, and is then listed as a doubt.", "states": "All of these are r²SCAN+rVV10's, unless a key names another method. An atom's number is its place in the cell, and a bonded neighbour is any atom within about 1.3 times the sum of the covalent radii, which at a saddle can be a mere contact. Energies count from the surface before the step, with any arriving gas far away. An imaginary wavenumber is from DFT's curvature along a direction that the optimiser's model gave, so its size is a lower limit. A slab's gap and edges are those of the whole thin slab at its k-points, surface states and underside included, so they aren't the material's own. Where a molecule has no bound empty level, its LUMO is a state of its box. The dipole is the whole cell's, and is positive where its positive end is on top. Lists of vibrations hold the other atoms still, and so can give a smaller imaginary one. Positions are those of the molecule and the atoms that hold it, with the vacuum along +z."}, "known_errors": ["This method's transition states missed our check against measurements: r²SCAN+rVV10 put 18 of 19, mostly of small molecules on silicon and metals, lower against the gas than experiments do, and was off by 0.38 eV on average (76% of their mean size, or 3.7 decades in a rate at 250 °C), and rev-vdW-DF2 by 0.30 eV (59%). A second check judged r²SCAN+rVV10's mean errors by pass marks that we fixed beforehand. Its measurements are mostly of small molecules, and its desorptions mostly of weakly bound ones, near 200 K. The 55 free-energy barriers to desorption from metals were 22% off, mostly too high, which passes, but is no better than guessing one value for all (rev-vdW-DF2 was 30% off, mostly too low, and misses). Without Au and Ag r²SCAN+rVV10's error is 32%, which would miss. The 31 on bare oxides and graphite were 18% off, which passes (rev-vdW-DF2 was 29% off, and misses). The 20 prefactors of desorption were 1.5 decades off, mostly too high, which only just passes, but is no better than guessing one value for all. The 16 free-energy barriers to a first reaction on metals were 26% off, mostly too low, which misses (rev-vdW-DF2 was 26% off, mostly too low, and misses). The 14 free-energy barriers to a layer's decomposition on metals were 51% off, mostly too high, which misses, and is no better than guessing one value for all (rev-vdW-DF2 was 50% off, and misses). The worst was four times too high, in a perfect layer that left its fragments no free site, and 3 more layers gave no value. The 10 chances that a precursor reacts at a collision were 4.2 decades off, too high in 8, which misses, and is no better than guessing one value for all (rev-vdW-DF2 was 4.0 decades off, too high in 8, and misses). About half of those references are our estimates from the dose that saturates a face, whereas the calculation is for its best site. The 12 chances that H₂ or CH₄ reacts at a collision with a metal were 1.6 decades off, too high in 12, which passes (rev-vdW-DF2 was 1.0 decades off, too high in 10, and passes). The 43 full layers' densities were 27% off, which misses. On metals the outcome was right for 42 of 43 molecules that react on heating, and 18 of 27 that leave whole, which misses. Another 5 of its slowest cases hadn't ended. No rate was checked for a precursor of Mo, Ru or Hf, on a native oxide, or for any precursor on a layer.", "In r²SCAN+rVV10, 39 bound states moved by 0.02 eV on average (1% of the binding), and by 0.2 eV at most. The tops of 34 fastest reactions moved by 0.11 eV (11% of the barrier): four were lower by 0.1 to 0.5 eV, and three were higher, the worst by 0.8 and 1.2 eV. Once a slower reaction's top fell by 0.5 eV, which made it the fastest. Both searches share their potentials and their rules for sites, so they can miss the same path.", "Outside the rates, energies are electronic ones, extrapolated to no smearing, with no zero-point, thermal or entropy terms and no spin–orbit coupling. They hold for this slab and coverage, and the slab's size wasn't varied for this case.", "The face is one ideal slab, without steps, defects or impurities other than any that its description names, and it carries one such molecule in each cell.", "These are calculated steps on ideal slabs, and no forecast of whether or where a film grows, even where the methods agree. A rule that we built on such steps called 22 of 50 published cases of selective deposition rightly (44%), where always saying “no selectivity” gets 25.", "The SiOCH slab may not be in its lowest form. "], "doubts": ["This is one patch of 1.5 nm² of one glass, whose sites differ from each other and from other patches'. It has strained small rings, and hollows about 5 Å deep. Its methyls are all on top, where a real low-k film also has them inside, and often pores."], "binding": {"value": {"quantity": "adsorption energy, which is negative where it binds. With its sign turned it's the barrier to desorption, if none lies in the way of adsorption", "eV": {"r²SCAN+rVV10": -0.61, "HSE06-D3(BJ)": -0.73, "optB88-vdW": -0.79, "rev-vdW-DF2": -0.58, "ωB97M-V": -0.64}, "agreement": "The slab's 5 methods with dispersion agree on the sign, and span 0.21 eV, or 34% of r²SCAN+rVV10's value."}, "relaxed_poses_above_the_lowest_in_r²SCAN+rVV10_eV": "0.00, 0.00, 0.03, 0.07, 0.09, 0.12, 0.12. These are the relaxations' own energies, before any search for a lower magnetic state.", "held_by": "1 hydrogen bond between its Cl and the face's H", "shortest_distances_Å": {"its Cl to the face's H": 2.21}, "states": {"the surface alone": {"bonded_neighbours_Å": {"O106": "H107 0.96, Si71 1.62", "H107": "O106 0.96"}, "bader_charges_e": {"O106": -1.43, "H107": 0.61}, "gap_eV": {"r²SCAN+rVV10": 6.29, "HSE06-D3(BJ)": 7.33}, "band_edges_from_the_vacuum_eV": {"r²SCAN+rVV10": {"highest_filled": -7.73, "lowest_empty": -1.43}, "HSE06-D3(BJ)": {"highest_filled": -8.57, "lowest_empty": -1.24}}, "dipole_e_Å": -0.13}, "the free molecule": {"bonded_neighbours_Å": {"Cl123": "Si110 2.08"}, "bader_charges_e": {"Cl123": -0.81}, "homo_lumo_gap_eV": {"r²SCAN+rVV10": 7.09, "HSE06-D3(BJ)": 7.36}}, "the bound molecule": {"bonded_neighbours_Å": {"O106": "H107 0.97, Si71 1.61", "H107": "O106 0.97", "Cl123": "Si110 2.11"}, "bader_charges_e": {"O106": -1.47, "H107": 0.62, "Cl123": -0.79, "sum over the atoms from the gas": 0.04}, "gap_eV": {"r²SCAN+rVV10": 6.08, "HSE06-D3(BJ)": 6.91}, "dipole_e_Å": -0.02}}, "vibrations": {"method": "r²SCAN+rVV10, harmonic, with imaginary wavenumbers written as negative", "moving_atoms": "C3H9ClSi", "zero_point_energy_less_the_reactants_eV": 0.02, "wavenumbers_per_cm": [3115, 3115, 3110, 3105, 3102, 3091, 3022, 3020, 3013, 1460, 1449, 1447, 1442, 1437, 1433, 1277, 1270, 1268, 871, 866, 854, 769, 768, 701, 695, 682, 636, 459, 239, 234, 220, 208, 200, 189, 182, 175, 89, 63, 55, 48, 30, 26]}, "positions_Å": "Si71 10.30 0.70 14.52; O106 11.07 0.93 15.91; H107 11.89 0.45 16.12; Si110 14.63 1.70 17.20; C111 13.40 2.60 18.26; H112 13.72 3.63 18.44; H113 12.42 2.63 17.77; H114 13.28 2.10 19.23; C115 14.83 2.47 15.53; H116 15.23 3.49 15.62; H117 15.52 1.90 14.91; H118 13.88 2.54 15.01; C119 16.25 1.43 18.06; H120 16.93 0.87 17.41; H121 16.72 2.39 18.31; H122 16.12 0.87 18.99; Cl123 13.85 -0.23 16.89"}, "reactions": [{"sort": "exchange of its Cl with the face's O–H", "equation": "O–H* + SiMe₃Cl → O–SiMe₃* + HCl", "reacting_bonds": {"where_the_path's_search_began": "at an OH bonded to one Si, with that group's own hydrogen", "bonds_to_form": ["H107–Cl123", "Si110–O106"], "bonds_to_break": ["O106–H107", "Si110–Cl123"]}, "outcome": "One saddle was found on the path.", "values": [{"quantity": "barrier, from the bound molecule to the highest saddle", "eV": {"r²SCAN+rVV10": 1.38, "HSE06-D3(BJ)": 1.43, "optB88-vdW": 1.37, "rev-vdW-DF2": 1.33, "ωB97M-V": 1.41}, "agreement": "The slab's 5 methods with dispersion span 0.10 eV, or 7% of r²SCAN+rVV10's value."}, {"quantity": "energy of the highest saddle, from the reactants apart", "eV": {"r²SCAN+rVV10": 0.77, "HSE06-D3(BJ)": 0.7, "optB88-vdW": 0.58, "rev-vdW-DF2": 0.75, "ωB97M-V": 0.77}, "agreement": "The slab's 5 methods with dispersion agree on the sign, and span 0.19 eV, or 25% of r²SCAN+rVV10's value."}, {"quantity": "reaction energy with all the products on the surface, from the reactants apart", "eV": {"r²SCAN+rVV10": -0.63, "HSE06-D3(BJ)": -0.72, "optB88-vdW": -0.83, "rev-vdW-DF2": -0.6, "ωB97M-V": -0.68}, "agreement": "The slab's 5 methods with dispersion agree on the sign, and span 0.23 eV, or 37% of r²SCAN+rVV10's value."}, {"quantity": "reaction energy with the by-product in the gas, from the reactants apart", "eV": {"r²SCAN+rVV10": -0.28, "HSE06-D3(BJ)": -0.36, "optB88-vdW": -0.42, "rev-vdW-DF2": -0.28, "ωB97M-V": -0.34}, "agreement": "The slab's 5 methods with dispersion agree on the sign, and span 0.14 eV, or 50% of r²SCAN+rVV10's value."}, {"quantity": "desorption energy of the by-product, which includes the surface's relaxation afterwards, with no barrier searched for", "eV": {"r²SCAN+rVV10": 0.35, "HSE06-D3(BJ)": 0.36, "optB88-vdW": 0.41, "rev-vdW-DF2": 0.32, "ωB97M-V": 0.34}, "agreement": "The slab's 5 methods with dispersion agree on the sign, and span 0.09 eV, or 26% of r²SCAN+rVV10's value."}], "states": [{"state": "the path's start", "is": "a minimum", "energy_eV": -0.5, "lengths_Å": {"H107–Cl123": 2.25, "Si110–O106": 3.93, "O106–H107": 0.97, "Si110–Cl123": 2.11}, "bonded_neighbours_Å": {"O106": "H107 0.97, Si71 1.61", "H107": "O106 0.97", "Si110": "C111 1.85, C119 1.85, C115 1.86, Cl123 2.11", "Cl123": "Si110 2.11"}, "bader_charges_e": {"O106": -1.47, "H107": 0.62, "Si110": 2.95, "Cl123": -0.79, "sum over the atoms from the gas": 0.03}, "gap_eV": {"r²SCAN+rVV10": 6.19, "HSE06-D3(BJ)": 6.98}, "dipole_e_Å": 0.19}, {"state": "the saddle", "is": "a saddle", "energy_eV": 0.77, "lengths_Å": {"H107–Cl123": 1.87, "Si110–O106": 2.03, "O106–H107": 1.01, "Si110–Cl123": 2.49}, "angles_deg": {"O106–H107–Cl123": 131, "Si110–Cl123–H107": 63, "H107–O106–Si110": 94, "Cl123–Si110–O106": 71}, "imaginary_wavenumber_per_cm": 150, "bonded_neighbours_Å": {"O106": "H107 1.01, Si71 1.66, Si110 2.03", "H107": "O106 1.01", "Si110": "C115 1.86, C119 1.87, C111 1.89, O106 2.03, Cl123 2.49", "Cl123": "Si110 2.49"}, "bader_charges_e": {"O106": -1.53, "H107": 0.63, "Si110": 2.91, "Cl123": -0.73}, "gap_eV": {"r²SCAN+rVV10": 5.06, "HSE06-D3(BJ)": 5.83}, "dipole_e_Å": -0.18}, {"state": "the path's end", "is": "a minimum", "energy_eV": -0.63, "lengths_Å": {"H107–Cl123": 1.3, "Si110–O106": 1.68, "O106–H107": 1.87, "Si110–Cl123": 3.89}, "bonded_neighbours_Å": {"O106": "Si71 1.62, Si110 1.68", "H107": "Cl123 1.30", "Si110": "O106 1.68, C119 1.85, C115 1.86, C111 1.86", "Cl123": "H107 1.30"}, "bader_charges_e": {"O106": -1.67, "H107": 0.36, "Si110": 3.05, "Cl123": -0.38}, "gap_eV": {"r²SCAN+rVV10": 6.06, "HSE06-D3(BJ)": 6.94}, "dipole_e_Å": 0.07}, {"state": "the surface after the step", "is": "a minimum", "lengths_Å": {"Si110–O106": 1.66}, "bonded_neighbours_Å": {"O106": "Si71 1.60, Si110 1.66", "Si110": "O106 1.66, C119 1.86, C115 1.86, C111 1.86"}, "bader_charges_e": {"O106": -1.69, "Si110": 3.06}, "gap_eV": {"r²SCAN+rVV10": 5.87, "HSE06-D3(BJ)": 6.75}, "band_edges_from_the_vacuum_eV": {"r²SCAN+rVV10": {"highest_filled": -7.05, "lowest_empty": -1.18}, "HSE06-D3(BJ)": {"highest_filled": -7.73, "lowest_empty": -0.98}}, "dipole_e_Å": 0.06}, {"state": "the leaving gas", "is": "a molecule of HCl", "lengths_Å": {"H107–Cl123": 1.28}, "bonded_neighbours_Å": {"H107": "Cl123 1.28", "Cl123": "H107 1.28"}, "bader_charges_e": {"H107": 0.29, "Cl123": -0.29}, "homo_lumo_gap_eV": {"r²SCAN+rVV10": 7.77, "HSE06-D3(BJ)": 8.29}}], "vibrations_at_its_top": {"method": "r²SCAN+rVV10, harmonic, with imaginary wavenumbers written as negative", "moving_atoms": "C3H10ClOSi", "zero_point_energy_less_the_reactants_eV": 0.01, "wavenumbers_per_cm": [3130, 3126, 3103, 3099, 3096, 3086, 3021, 3015, 3007, 2913, 1468, 1461, 1449, 1445, 1442, 1432, 1277, 1268, 1263, 1139, 883, 854, 853, 793, 776, 715, 695, 691, 672, 666, 618, 439, 313, 297, 269, 238, 221, 210, 187, 176, 139, 122, 98, 48, 38, 31, 20, -157]}, "positions_Å": {"the saddle": "Si71 10.31 0.70 14.45; O106 11.31 0.95 15.74; H107 12.19 1.39 15.54; Si110 11.98 0.03 17.42; C111 10.46 -1.08 17.25; H112 10.31 -1.61 18.20; H113 9.54 -0.52 17.04; H114 10.59 -1.84 16.48; C115 11.61 1.38 18.64; H116 11.20 0.94 19.55; H117 12.51 1.94 18.91; H118 10.87 2.08 18.24; C119 13.25 -1.21 18.02; H120 14.11 -0.70 18.46; H121 12.79 -1.87 18.75; H122 13.63 -1.82 17.20; Cl123 13.89 1.16 16.30", "the surface after the step": "Si71 10.34 0.70 14.49; O106 11.27 0.88 15.78; Si110 11.43 0.39 17.36; C111 10.08 -0.85 17.72; H112 10.14 -1.20 18.75; H113 9.09 -0.42 17.57; H114 10.17 -1.73 17.07; C115 11.24 1.90 18.42; H116 11.30 1.66 19.48; H117 12.02 2.63 18.20; H118 10.28 2.39 18.24; C119 13.11 -0.37 17.54; H120 13.89 0.33 17.24; H121 13.30 -0.67 18.57; H122 13.21 -1.26 16.91"}}], "rates": {"about": "Rates are by transition-state theory, from each named method's energies on r²SCAN+rVV10's structures, with a value for each temperature. The spread is the range of the methods' logarithms. rev-vdW-DF2 and optB88-vdW are close kin, so their agreement shows little. Gases are ideal, with their translation, rigid rotation, symmetry number and spin. Calculated vibrations are r²SCAN+rVV10's harmonic ones, of the whole molecule and of the surface's light atoms that it engages. A small imaginary one counts as real, and any under 50 cm⁻¹ is raised to that. Every site is taken to cover 0.2 nm², to match the calculated one, to ignore its neighbours and to trap each molecule that strikes it while it's empty. Desorption follows from that by detailed balance. “At once” marks a constant over kT/h, about 10¹³ s⁻¹, where this theory fails and no spread is given. A reaction's rate is how fast an unreacted site is converted for good, if that were its only reaction. A product can fall back until its by-product leaves, or until a further step uses it up, which is assumed to take a second. Only the time that a site spends unreacted is counted, so a rate can exceed that step's. The rate includes the wait for a molecule, so it can't exceed the collisions, and methods that all reach that limit may still differ on the barrier. Tunnelling, other conformers and a weakly bound molecule's free gliding are left out, so the spread isn't the whole error. These are single steps on an ideal face, and not rates of growth.", "celsius": [150, 250, 350, 450], "gas_pressure_Pa": 10, "log10_collisions_with_a_site_per_second": [4.4, 4.3, 4.3, 4.3], "the_whole_molecule": {"vibrations": "calculated", "entropy_of_adsorption_J_per_mol_K_at_250_C_and_1_bar": -156, "desorption": {"log10_prefactor_per_second_at_250_C": 16.3, "arrhenius_activation_energy_eV_at_250_C": {"r²SCAN+rVV10": 0.5, "rev-vdW-DF2": 0.46, "optB88-vdW": 0.67, "HSE06-D3(BJ)": 0.62, "ωB97M-V": 0.53}, "log10_rate_constant_per_second": {"r²SCAN+rVV10": [10.3, 11.5, 12.2, 12.8], "rev-vdW-DF2": [10.7, 11.8, 12.5, 13.0], "optB88-vdW": [8.2, 9.8, 10.8, 11.5], "HSE06-D3(BJ)": [8.9, 10.3, 11.3, 11.9], "ωB97M-V": [9.9, 11.2, 12.0, 12.5], "spread": [2.5, 2.0, 1.7, 1.5]}}, "log10_share_of_sites_taken_if_it_did_not_react": {"r²SCAN+rVV10": [-5.9, -7.1, -7.9, -8.5], "rev-vdW-DF2": [-6.3, -7.5, -8.2, -8.7], "optB88-vdW": [-3.8, -5.4, -6.5, -7.3], "HSE06-D3(BJ)": [-4.5, -6.0, -7.0, -7.7], "ωB97M-V": [-5.5, -6.8, -7.7, -8.2], "spread": [2.5, 2.1, 1.7, 1.4]}}, "reactions": [{"equation": "O–H* + SiMe₃Cl → O–SiMe₃* + HCl", "vibrations": "calculated", "over_its_transition_state_from_the_bound_molecule": {"log10_prefactor_per_second_at_250_C": 11.7, "arrhenius_activation_energy_eV_at_250_C": {"r²SCAN+rVV10": 1.34, "rev-vdW-DF2": 1.29, "optB88-vdW": 1.33, "HSE06-D3(BJ)": 1.4, "ωB97M-V": 1.37}, "log10_rate_constant_per_second": {"r²SCAN+rVV10": [-4.3, -1.3, 0.8, 2.3], "rev-vdW-DF2": [-3.7, -0.8, 1.2, 2.7], "optB88-vdW": [-4.2, -1.1, 0.9, 2.4], "HSE06-D3(BJ)": [-4.9, -1.8, 0.4, 2.0], "ωB97M-V": [-4.7, -1.6, 0.6, 2.1], "spread": [1.2, 1.0, 0.8, 0.7]}}, "log10_reverse_rate_constant_per_second": {"r²SCAN+rVV10": [-5.5, -2.2, 0.0, 1.6], "rev-vdW-DF2": [-4.9, -1.7, 0.4, 2.0], "optB88-vdW": [-5.6, -2.3, 0.0, 1.6], "HSE06-D3(BJ)": [-5.8, -2.4, -0.2, 1.4], "ωB97M-V": [-6.1, -2.7, -0.4, 1.3], "spread": [1.2, 1.0, 0.8, 0.7]}, "desorption_of_its_by_product": {"log10_prefactor_per_second_at_250_C": 14.9, "arrhenius_activation_energy_eV_at_250_C": {"r²SCAN+rVV10": 0.27, "rev-vdW-DF2": 0.24, "optB88-vdW": 0.33, "HSE06-D3(BJ)": 0.28, "ωB97M-V": 0.25}, "log10_rate_constant_per_second": {"r²SCAN+rVV10": [11.7, 12.3, 12.7, 13.0], "rev-vdW-DF2": [12.0, 12.6, 13.0, "at once"], "optB88-vdW": [11.0, 11.7, 12.2, 12.6], "HSE06-D3(BJ)": [11.5, 12.2, 12.6, 12.9], "ωB97M-V": [11.8, 12.4, 12.8, 13.1], "spread": [1.0, 0.9, 0.8, null]}}, "log10_chance_that_a_colliding_molecule_reacts_before_it_leaves": {"r²SCAN+rVV10": [-14.6, -12.7, -11.4, -10.4], "rev-vdW-DF2": [-14.5, -12.6, -11.3, -10.3], "optB88-vdW": [-12.4, -10.9, -9.9, -9.1], "HSE06-D3(BJ)": [-13.9, -12.1, -10.9, -10.0], "ωB97M-V": [-14.6, -12.7, -11.4, -10.4], "spread": [2.2, 1.8, 1.5, 1.3]}, "log10_rate_per_site_per_second": {"r²SCAN+rVV10": [-10.3, -8.4, -7.1, -6.2], "rev-vdW-DF2": [-10.1, -8.2, -7.0, -6.1], "optB88-vdW": [-8.0, -6.6, -5.6, -4.9], "HSE06-D3(BJ)": [-9.5, -7.8, -6.6, -5.7], "ωB97M-V": [-10.2, -8.4, -7.1, -6.1], "spread": [2.3, 1.8, 1.5, 1.3]}}]}, "run_times": ["placing of the adsorbate's starts, by geometry alone: 3 s on 4 vCPUs (Intel Xeon).", "relaxations with a learned potential, and not DFT, 2 runs (123 atoms): 1 to 52 s each on one shared H100.", "anneals by molecular dynamics, and relaxations with a learned potential, and not DFT, 2 runs (121 to 123 atoms): 33 to 59 s each on one shared H100.", "search for poses with the learned potential PET-MAD-S 1.6.0 and D3 (123 atoms): 1,121 s on 16 vCPUs (Intel Xeon).", "r²SCAN+rVV10 relaxation, with the learned potential PET-MAD choosing the steps, 12 runs (109 to 123 atoms): 37 to 69 s each on 16 vCPUs (AMD EPYC).", "r²SCAN+rVV10 single point, with a search for lower electronic states, 9 runs (109 to 123 atoms): 43 to 69 s each on 16 vCPUs (AMD EPYC).", "r²SCAN+rVV10 relaxation of a molecule in the DFT code, with the learned potential PET-MAD choosing the steps, 2 runs (2 to 14 atoms): 12 to 21 s each on 8 vCPUs (AMD EPYC).", "r²SCAN+rVV10 single point of a molecule in the DFT code, with a search for lower electronic states, 2 runs (2 to 14 atoms): 13 to 29 s each on 8 vCPUs (AMD EPYC).", "search for the step's paths with the learned potential PET-MAD and D3(BJ) (123 atoms): 2,505 s on 16 vCPUs (AMD EPYC).", "first guesses at the step's saddles with the learned potential PET-MAD and D3(BJ) (123 atoms): 477 s on 16 vCPUs (AMD EPYC).", "searches for saddles and their ends with a learned potential, and not DFT, 3 runs (123 atoms): 38 to 137 s each on one shared H100.", "turning groups about their bonds, with no energies: 2 s on 4 vCPUs (AMD EPYC).", "checks of the proposed structures with the learned potential PET-MAD and D3(BJ) (123 atoms): 190 s on 8 vCPUs (AMD EPYC).", "r²SCAN+rVV10 search for saddles and their ends in the DFT code, with the learned potential PET-MAD choosing the steps (123 atoms): 942 s on 16 vCPUs (AMD EPYC).", "rev-vdW-DF2 single point of a molecule in the DFT code, with a search for lower electronic states, 2 runs (2 to 14 atoms): 28 to 43 s each on 8 vCPUs (Intel Xeon).", "optB88-vdW single point of a molecule in the DFT code, with a search for lower electronic states, 2 runs (2 to 14 atoms): 26 to 30 s each on 8 vCPUs (AMD EPYC, Intel Xeon).", "HSE06-D3(BJ) single point of a molecule in the DFT code, with a search for lower electronic states, 2 runs (2 to 14 atoms): 11 to 27 s each on 8 vCPUs (AMD EPYC).", "ωB97M-V single point of a molecule in the DFT code, with a search for lower electronic states, 2 runs (2 to 14 atoms): 84 to 179 s each on 8 vCPUs (Intel Xeon).", "rev-vdW-DF2 single point, with a search for lower electronic states, 2 runs (109 to 123 atoms): 36 to 47 s each on 16 vCPUs (AMD EPYC).", "optB88-vdW single point, with a search for lower electronic states, 2 runs (109 to 123 atoms): 33 to 37 s each on 16 vCPUs (AMD EPYC).", "HSE06-D3(BJ) single point, with a search for lower electronic states, 2 runs (109 to 123 atoms): 15 to 17 s each on one H200.", "ωB97M-V single point, with a search for lower electronic states, 2 runs (109 to 123 atoms): 25 to 31 s each on one H200.", "rev-vdW-DF2 single points on 4 structures in the DFT code, with a search for lower electronic states (123 atoms): 207 s on 16 vCPUs (AMD EPYC).", "optB88-vdW single points on 4 structures in the DFT code, with a search for lower electronic states (123 atoms): 159 s on 16 vCPUs (AMD EPYC).", "HSE06-D3(BJ) single points on 4 structures in the DFT code, with a search for lower electronic states (123 atoms): 54 s on one H200.", "ωB97M-V single points on 4 structures in the DFT code, with a search for lower electronic states (123 atoms): 109 s on one H200.", "r²SCAN+rVV10 force constants by finite differences in the DFT code, 7 runs (109 to 123 atoms): 136 to 890 s each on 16 vCPUs (AMD EPYC).", "r²SCAN+rVV10 force constants by finite differences in the DFT code, 2 runs (2 to 14 atoms): 30 to 644 s each on 8 vCPUs (AMD EPYC)."]}